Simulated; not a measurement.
{"formula": "CuZn2GaSe4", "space_group": "R3m", "property": "plasma frequency and Fermi velocity", "method": {"name": "r²SCAN", "program": "The DFT code and BoltzTraP2 26.3.1", "known_error": "In our tests on 28 metals, its plasma frequencies missed the measured ones by 13% in the median and were mostly too high, most of all in the magnets Fe and FeSn, at 1.7 and 2.6 times the measured."}, "notes": ["BoltzTraP2 interpolated the bands from 981 irreducible k-points. The sums over the Fermi surface are at 300 K, without spin–orbit coupling. The plasma frequency is Drude's, unscreened. All electrons are taken to have one mean free path λ, which isn't calculated. Correlations that make electrons heavier are left out.", "The remaining notes are on the crystal's structure and ground state.", "r²SCAN puts Cu's and Ag's filled d levels too high, so such a compound's gap is typically 0.6 to 1.1 eV too narrow, and can close."], "caution": "The crystal's structure or ground state is in some doubt; see the notes after the results.", "values": {"plasma_frequency_eV": 1.64, "rms_fermi_velocity_1e5_m_per_s": 3.11, "resistivity_times_mean_free_path_1e-16_ohm_m2": 62.2, "lowest_plasma_frequency_eV": 0.9, "highest_plasma_frequency_eV": 1.9, "resistivity_times_mean_free_path_along_best_axis_1e-16_ohm_m2": 47.9, "resistivity_times_mean_free_path_along_worst_axis_1e-16_ohm_m2": 154}, "structure": {"cell": {"a": 4.017, "c": 38.998}, "sites": [["Cu", "3a", 0, 0, 0], ["Zn", "3a", 0, 0, 0.2622], ["Zn", "3a", 0, 0, 0.5114], ["Ga", "3a", 0, 0, 0.7588], ["Se", "3a", 0, 0, 0.0683], ["Se", "3a", 0, 0, 0.3234], ["Se", "3a", 0, 0, 0.5723], ["Se", "3a", 0, 0, 0.8216]], "relaxed_in": "r²SCAN", "starting_structure": "a calculated one from the Alexandria database"}, "ground_state": {"method": "r²SCAN", "program": "dft", "energy_above_hull_meV_per_atom": 107, "magnetic_order": "none"}, "notes_on_the_results": {"notes": ["The plasma frequency is 1.90 eV in the ab plane and 0.90 along c, with a root mean square of 1.64. On their own k-mesh, these sums have 0.24 states per eV and atom at the Fermi level.", "The resistivity times λ is 47.9 × 10⁻¹⁶ Ω m² in the ab plane and 154 along c, with a harmonic mean of 62.2.", "The remaining notes are on the crystal's structure and ground state.", "Another structure of this formula, one from the Materials Project in space group I-42m, lies 103 meV per atom below the crystal."]}, "run_times": {"this_property": ["r²SCAN single point with band energies (8 atoms, 256 k-points, bands at 49 k-points): 21 s on 4 vCPUs (AMD EPYC).", "r²SCAN single point with band energies, 6 runs (8 atoms, 256 k-points): from 13 s (bands at 140 k-points) to 47 s (bands at 981 k-points) on 16 vCPUs (AMD EPYC), summing to 2.5 min.", "BoltzTraP2, band interpolation and Boltzmann transport, 4 runs (8 atoms, 3 bands): from 4 s (49 irreducible k-points) to 9 s (981 irreducible k-points) on 4 vCPUs (AMD EPYC), summing to 21 s.", "Together these used 43 vCPU-minutes."]}}